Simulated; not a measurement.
{"formula": "SrGaNbO5", "space_group": "C2/c", "property": "spin–orbit splittings at the band edges", "method": {"name": "r²SCAN with spin–orbit coupling", "program": "dft", "known_error": "In our tests on 11 semiconductors with no atom heavier than tellurium, r²SCAN's split-off energies were typically 5% under the measured ones (in Carrier and Wei, arXiv:cond-mat/0403409), while its gaps are usually too narrow, and its spin splittings have had only one test against measurement (Sakano et al., arXiv:1205.3005)."}, "notes": ["The bands, and so the gap, were made self-consistent with spin–orbit coupling, with no atom moved.", "The crystal has an inversion, which with time reversal keeps every level twofold, so no band's spins are split.", "Coordinates of k are in the reciprocal axes of the conventional cell.", "The remaining notes are on the crystal's structure and ground state.", "In a wide-gap oxide of Ti, V, Nb, Ta, Mo or W, the gap in r²SCAN is typically 0 to 15% below the measured edge of absorption, by our tests."], "values": {"r²SCAN_gap_without_the_coupling_eV": 3.52, "r²SCAN_gap_with_the_coupling_eV": 3.52, "valence_top_at": "near k = (0.32, 0.04, −0.17)", "conduction_bottom_at": "Γ", "valence_spin_splitting_meV": 0, "valence_spin_splitting_coefficient_α_eV_Å": 0, "conduction_spin_splitting_meV": 0, "conduction_spin_splitting_coefficient_α_eV_Å": 0}, "structure": {"cell": {"a": 6.91, "b": 9.245, "c": 7.484, "beta": 113.98}, "sites": [["Sr", "4e", 0, 0.3299, 0.25], ["Ga", "4e", 0, 0.6865, 0.25], ["Nb", "4a", 0, 0, 0], ["O", "4e", 0, 0.0617, 0.25], ["O", "8f", 0.0965, 0.2013, 0.6], ["O", "8f", 0.2003, 0.4401, 0.913]], "relaxed_in": "r²SCAN", "starting_structure": "a calculated one from the Alexandria database"}, "ground_state": {"method": "r²SCAN", "program": "dft", "energy_above_hull_meV_per_atom": 9, "magnetic_order": "none"}, "notes_on_the_results": {"notes": ["Without the coupling, neither edge is a threefold level that lies clear of the other bands, so no split-off energy is given."]}, "run_times": {"this_property": ["r²SCAN+SOC single point with band energies (16 atoms, 45 k-points, with a search for the band edges over many further k-points): 16 s on 16 vCPUs (AMD EPYC)."]}}